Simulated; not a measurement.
{"formula": "LaScO3", "space_group": "Pnma", "property": "surface energy and band edges", "of": {"face": "(0 0 1)", "termination": "2 O, with O at 0.60 Å beneath it as cut"}, "method": {"name": "r²SCAN on a slab, with HSE06 for the band edges that are marked so", "program": "dft", "known_error": "In our tests on ten faces, ionisation energies were on average 0.4 eV off in HSE06 and 0.8 in r²SCAN, and up to 1.1 and 1.7 too low (MgO), and seven faces' affinities 0.3 and 0.4 eV off on average, and up to 0.9 and 1.2; the surface energy is untested."}, "notes": ["The band edges are the crystal's own, and leave out the face's states in the gap.", "The cut breaks 12.8 La–O (2.39 to 2.71 Å) and 8.5 Sc–O (2.10 Å) bonds per nm², for the two new faces together.", "The slab is bare and stoichiometric. A learned potential (PET-OMat) chose its cut and starting positions, from which r²SCAN relaxed it, with its middle held. A reconstruction may have been missed.", "The remaining notes are on the crystal's structure and ground state.", "The gap in r²SCAN is typically 20 to 30% too narrow, by our tests."], "structure": {"cell": {"a": 5.795, "b": 8.097, "c": 5.678}, "sites": [["La", "4c", 0.0439, 0.25, 0.4891], ["Sc", "4a", 0, 0, 0], ["O", "4c", 0.4678, 0.25, 0.5979], ["O", "8d", 0.2041, 0.5521, 0.7042]], "relaxed_in": "r²SCAN", "starting_structure": "a measured one from the Crystallography Open Database", "slab": {"atoms": 60, "thickness_A": 17.0, "surface_cell": {"a": 5.8, "b": 8.1, "gamma": 90.0}}}, "values": {"surface_energy_J_per_m2": 1.31, "ionisation_energy_eV": 5.86, "electron_affinity_eV": 1.37, "ionisation_energy_hse06_eV": 6.52, "electron_affinity_hse06_eV": 0.67, "gap_at_face_eV": 4.16, "filled_surface_states_above_valence_top_eV": 0.1, "empty_surface_states_below_conduction_bottom_eV": 0.24, "tensile_surface_stress_averaged_over_directions_N_per_m": 2.7, "outer_atoms_move_out_from_slab_middle_A": {"O": -0.32}}, "ground_state": {"method": "r²SCAN", "program": "dft", "energy_above_hull_meV_per_atom": 0, "magnetic_order": "none"}, "run_times": {"this_property": ["The learned potential PET-OMat, first guess at the structure, which DFT may not use (20 atoms): 7 s on 4 vCPUs (AMD EPYC).", "The learned potential PET-OMat, screening and relaxations of candidate slabs, 4 runs (at most 128 atoms): from 60 s (1 face) to 8.3 min (13 faces) on 16 vCPUs (AMD EPYC), summing to 12 min.", "r²SCAN relaxation in a fixed cell, 6 runs (cell with vacuum): from 55 s (40 atoms, 6 k-points, 6 steps) to 4.3 min (40 atoms, 9 k-points, 9 steps) on 16 vCPUs, summing to 14 min.", "r²SCAN single point, 8 runs: from 7 s (20 atoms, 60 k-points) to 52 s (40 atoms, 12 k-points, cell with vacuum) on 4 vCPUs (AMD EPYC), summing to 3.9 min.", "r²SCAN single point, 7 runs: from 21 s (20 atoms, 900 k-points) to 10 min (60 atoms, 100 k-points, cell with vacuum) on 16 vCPUs, summing to 15 min.", "r²SCAN single point with band energies, 3 runs (60 atoms, cell with vacuum): from 2.1 min (16 k-points, bands at 28 k-points) to 4.2 min (12 k-points, bands at 22 k-points) on 16 vCPUs, summing to 10 min.", "r²SCAN single point with band energies, 2 runs (20 atoms, bands at 1 k-point): 6 s (24 k-points) and 6 s (36 k-points) on 4 vCPUs (AMD EPYC).", "HSE06 single point with band energies (20 atoms, 24 k-points, bands at 4 k-points): 1.7 min on 16 vCPUs (Intel Xeon).", "HSE06 single point, 3 runs (40 atoms, cell with vacuum): from 6.4 min (6 k-points) to 24 min (9 k-points) on 16 vCPUs, summing to 41 min.", "Together these used 26 vCPU-hours.", "These runs were for 4 cuts of its faces together."]}}